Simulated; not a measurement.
{"formula": "CuUO4", "space_group": "P2_1/c", "property": "magnetic ordering temperature, exchange couplings and magnons", "method": {"name": "r²SCAN+U (U = 3 eV on Cu) fit to collinear orders' energies, with a classical Monte Carlo", "program": "The DFT code and UppASD 6.0.2", "known_error": "Our tests had too few crystals with such spins to give its error."}, "notes": ["The couplings are from the energies of collinear orders, with the relaxed crystal held. 18 runs were made, in cells of up to 24 atoms. The k-meshes have 32 to 60 points.", "Without a U, this fit gave KCuF₃ five times its measured temperature, so with spins on Cu its temperatures may be far too high.", "The Curie–Weiss temperature is much rougher than an ordering temperature, and can have the wrong sign where couplings compete.", "A coupling's neighbours are the number of such pairs that an atom of its first site has, on average.", "With the same couplings, quantum spins S would have mean-field and Curie–Weiss temperatures (S + 1)/S times as large as these classical ones.", "With a U the couplings and magnons may still be too strong. Classical spins order too low, which can hide that in the temperature.", "The values leave out spin–orbit coupling.", "The remaining notes are on the crystal's structure and ground state.", "In our tests on ten oxides and oxychlorides of divalent Cu, the gap in r²SCAN with a U missed measured ones by 0.4 eV on average, and was from 1.0 too narrow to 0.4 too wide.", "With spin–orbit coupling a gap in r²SCAN+U is usually too narrow, so it needn't be nearer the real one than the gap without.", "r²SCAN+U can choose the wrong magnetic order, or give one to a crystal that really has none."], "values": {"neel_temperature_K": null, "mean_field_temperature_K": 25, "curie_weiss_temperature_K": -7.7, "model_keeps_the_order": true, "magnon_bandwidth_meV": 24, "fastest_magnon_speed_km_per_s": 8.6, "mean_spins_with_what_they_induce_μB": {"Cu": 1.0}, "chief_couplings": [{"pair": "Cu–Cu", "distance_Å": 3.99, "neighbours": 4, "spins": "half opposed", "J_meV": 0.26}, {"pair": "Cu–Cu", "distance_Å": 4.97, "neighbours": 2, "spins": "opposed", "J_meV": -0.45}, {"pair": "Cu–Cu", "distance_Å": 5.47, "neighbours": 2, "spins": "opposed", "J_meV": -1.14}, {"pair": "Cu–Cu", "distance_Å": 5.76, "neighbours": 4, "spins": "half opposed", "J_meV": -0.79}, {"pair": "Cu–Cu", "distance_Å": 6.59, "neighbours": 2, "spins": "parallel", "J_meV": 0.17}, {"pair": "Cu–Cu", "distance_Å": 7.4, "neighbours": 2, "spins": "parallel", "J_meV": 1.49}]}, "structure": {"cell": {"a": 5.473, "b": 4.975, "c": 6.228, "beta": 111.77}, "sites": [["Cu", "2a", 0, 0, 0], ["U", "2d", 0.5, 0, 0.5], ["O", "4e", 0.1861, 0.2039, 0.42], ["O", "4e", 0.3317, 0.6815, 0.6597]], "relaxed_in": "r²SCAN+U (U = 3 eV on Cu)", "starting_structure": "a calculated one from the Materials Project"}, "ground_state": {"method": "r²SCAN+U", "program": "dft", "energy_above_hull_meV_per_atom": 6, "magnetic_order": "antiferromagnetic"}, "notes_on_the_results": {"notes": ["They are fitted to E = −Σ J e·e over pairs of unit vectors, so a positive J favours parallel spins. There are 7 couplings, out to 7.4 Å, which take in those of longer bonds. Of the couplings, 1 is too small to tell from none, and taken as none. The fit misses the energies by 0.01 meV per spin, where those energies span 6.3 meV per spin.", "All of one atom's couplings add up to: Cu +6.50 meV. In such a sum each counts as positive where it favours this order. In the model, parallel spins lie 4.2 meV per spin above this order, with the structure held.", "In the model this order is stable against every small turn, so no spiral, canting or other order lies lower.", "In a classical Monte Carlo (UppASD) it orders at 14 K, against 25 K in mean field. In one direction the order has next to no stiffness, so the Monte Carlo's figure depends much on the shape of the sample that was simulated, and isn't given as a value.", "The magnons are from linear spin-wave theory without anisotropy. The lowest branch's long waves travel at up to 4.4 km/s. Another branch, with little or no gap, reaches 8.6 km/s, by the same theory in our own scripts. The second is taken as the magnons' speed."]}, "run_times": {"this_property": ["r²SCAN+U single point, 14 runs (24 atoms, spin-polarised): from 20 s (36 k-points) to 56 s (40 k-points) on 16 vCPUs (AMD EPYC), summing to 7.8 min.", "r²SCAN+U single point, 4 runs (spin-polarised): from 47 s (12 atoms, 60 k-points) to 92 s (24 atoms, 32 k-points) on 4 vCPUs (AMD EPYC), summing to 4.8 min.", "UppASD, classical Heisenberg Monte Carlo temperature scan with the model's ground state and spin waves (4 spins and 32 couplings per cell, supercells of some thousands of spins): 16 s on 16 vCPUs (Intel Xeon).", "Together these used 2.5 vCPU-hours."]}}